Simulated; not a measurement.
{"formula": "GaP", "space_group": "P6_3mc", "property": "point defect", "of": {"defect": "Sn on Ga's site"}, "method": {"name": "r²SCAN supercell at one k-point, searched from several starting structures in PBEsol, corrected for its size, and set against HSE06's band edges", "program": "VASP 6.6.1, with our DFT code for the band edges and the permittivity, and pydefect 0.10.1 for the correction", "known_error": "Twenty donors' levels were 0.15 eV from measured ones on average, but the seven deeper than 0.1 eV were 0.4 off and the worst 1.4; formation energies were 0.5 eV off for Schottky and Frenkel pairs, nearly all in halides, and a like calculation of neutral oxygen vacancies was 0.8 eV off."}, "notes": ["Charges from +1 to −3 were calculated, in a supercell of 48 atoms whose images lie 10.0 Å apart. There, at one mean-value k-point, away from Γ, VASP relaxed 18 defect structures with PBEsol, and then, with r²SCAN, the best at each charge that the defect held. A relaxation stops, often at its first step in the second functional, once it is predicted to gain under 4 meV more in the first or 8 meV in the second, and that gain is counted. One that runs out of steps may have up to 50 meV left. The size correction (after Kumagai and Oba) uses a static permittivity of 10.9 to 11.6 by axis.", "The remaining notes are on the crystal's structure and ground state.", "The gap in r²SCAN is typically 20 to 30% too narrow, by our tests."], "caution": "Some of these results are doubtful; see the notes after them.", "structure": {"cell": {"a": 3.844, "c": 6.334}, "sites": [["Ga", "2b", "1/3", "2/3", 0], ["P", "2b", "1/3", "2/3", 0.3739]], "relaxed_in": "r²SCAN", "starting_structure": "a calculated one from the Open Quantum Materials Database"}, "values": {"host_band_gap_eV": 2.17, "stable_charges": [1, 0, -1], "transition_levels": [{"charges": "+1/0", "above_valence_band_eV": 1.93, "below_conduction_band_eV": 0.23}, {"charges": "0/-1", "above_valence_band_eV": 2.0, "below_conduction_band_eV": 0.17}], "formation_energy_with_fermi_level_at_valence_band_top_eV": {"+1": -0.52, "0": 1.42, "-1": 3.41, "-2": 6.22}, "formation_energy_with_fermi_level_in_mid_gap_eV": 0.57, "growth_for_these_energies": {"favours_the_defect": "most", "chemical_potentials_from_elements_at_0_K_eV": {"Sn": -0.1, "Ga": -1.02}, "in_equilibrium_with": ["solid SnP from our own calculations"]}, "unpaired_electrons": {"+1": 0, "0": 1, "-1": 0}, "capture_of_a_carrier": {"charge_before": 0, "captures": "hole", "zero_phonon_line_eV": 1.93, "relaxation_energy_eV": 0.14, "mean_phonon_energy_meV": 37, "huang_rhys_factor": 3.8, "classical_barrier_to_nonradiative_capture_eV": 5.66, "emission_peak_if_radiative_eV": 1.79, "emission_width_at_300_K_eV": 0.22}}, "measured": ["Measured on GaP (zincblende, F-43m): defect level below the conduction band 0.072 eV (for Sn, donor, Ga site).", "Measured on GaP (F-43m): defect level below the conduction band 0.072 eV (for Sn, donor).", "Measured on GaP (zincblende, F-43m): defect level below the conduction band 65 meV, or 0.065 eV (for Sn, donor)."], "ground_state": {"method": "r²SCAN", "program": "our DFT code", "energy_above_hull_meV_per_atom": 10, "magnetic_order": "none"}, "notes_on_the_results": {"notes": ["Aligned by the mean electrostatic potential, HSE06's valence-band top lies 0.24 eV below r²SCAN's, and its conduction-band bottom 0.19 eV above r²SCAN's, whose gap is 1.73 eV with the supercell's settings. Unless it is said below, a deep level stays put while those edges move, so its depth changes by that edge's shift.", "At a charge of +1, it has 4 P at 2.49 Å, where Ga had 4 P at 2.36 Å. At a charge of 0, with one unpaired electron and 60% of the atoms' spin on one Sn and three P, it has 4 P at 2.55 Å, where Ga had 4 P at 2.36 Å. At a charge of −1, it has 3 P at 2.62 Å, where Ga had 4 P at 2.36 Å (of which 1 P is now 3.20 Å away), and lies 0.4 Å off the site, and one P atom has moved 1.2 Å away from the defect's site.", "At a charge of 0 the defect can capture a hole from the valence-band top, which frees 1.93 eV. The atoms then move, by 1.2 amu^½ Å in mass-weighted distance, and give 0.14 eV to phonons, so the emission peaks at 1.79 eV. Of that relaxation, 0.03 eV is the correction for the cell's size, mostly for the ions' polarisation beyond it. The motion and its forces are only those within the cell. By the forces that set off that motion, the phonons' mean energy is 37 meV, and so the Huang–Rhys factor is 3.8. That makes the band 0.17 eV wide at half its height in the cold, and 0.22 eV at 300 K. The two states' parabolas cross 5.7 eV up, which is the classical barrier to capture without light. Any error in HSE06's gap passes into these energies. Stiff modes rule the phonons' mean energy, so the Huang–Rhys factor is a lower bound. In our tests in GaN, this method's emission peaks were 0.15 to 0.9 eV too low.", "These numbers aren't settled, and are only for information. With the Fermi level at the valence-band top, the formation energy came out at 8.62 eV at a charge of −3.", "With the Fermi level less than 0.52 eV above the valence-band top its energy is below zero, so it would form until it had pushed the Fermi level back.", "At a charge of −2, where it isn't stable, the last carriers may be the band's own, which only so small a cell holds near the defect. The level (0/−1) lies inside r²SCAN's own conduction band, and would leave the gap if it moved with that edge to HSE06's. The charge 0 is stable by only 0.03 eV, which is within this method's error, so it may not be stable at all. Only the nearest neighbours are listed, so longer bonds may be left out.", "The remaining notes are on the crystal's structure and ground state.", "The crystal lies 10 meV per atom above another structure of this formula, a measured one (COD 9008846) in space group F-43m."]}, "run_times": {"this_property": ["Our DFT code, r²SCAN single point (4 atoms, 144 k-points): 5 s on 4 vCPUs (Intel Xeon Platinum 8375C).", "Our DFT code, HSE06 single point with band energies (4 atoms, 144 k-points, bands at 2 k-points): 13 s on 16 vCPUs (AMD EPYC).", "Our DFT code, r²SCAN single point with band energies (4 atoms, 320 k-points, bands at 4 k-points): 5 s on 4 vCPUs (AMD EPYC).", "Our DFT code, r²SCAN DFPT Γ-point phonons, permittivity and Born charges with their ground state (4 atoms, 245 k-points, 600-point k-mesh for the density and further k-points of its own for the field's response): 34 s on 4 vCPUs (AMD EPYC).", "pydefect, finite-size charge corrections, 22 runs: 2 to 3 s each on 4 vCPUs (AMD EPYC), summing to 51 s.", "Its runs, timed or not, include those on the perfect crystal, and any on an element, but not those behind its hull of competing phases."]}}